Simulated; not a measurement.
{"property": "binding of a point defect to a dislocation", "host": "SiC", "host_structure": "zinc-blende", "dislocation": "Lomer edge dislocation", "burgers_vector": "1/2⟨110⟩, 3.08 Å long", "line": "⟨110⟩", "glide_plane": "{001}", "core": "Si core", "form": "5/7 ring (rings as seen along the line)", "defect": "Mg in place of Si", "series": ["Substitutes for Si, and its vacancy, at the Lomer edge dislocation (Si core) in 3C-SiC, by defect", "Mg in place of Si at the dislocations of 3C-SiC, by dislocation"], "definition": "The defect's energy in the perfect crystal less that at its best place found at the core, each over the same cell without it, so that a positive value means attraction. The defect is defined by the atoms added and removed, and may take any shape. The main value has the Fermi level at the middle of each method's own gap, and on each side the charge that HSE06 makes stable there, among those found. The cores' own bands keep their filling.", "cell": "A periodic cell of 560 atoms, 12.3 Å long along the line, has two straight dislocations of opposite sign. Each lies 15 Å from the nearest other, and the cell was strained to cancel its mean stress, except along the line. The two cores are chemically unlike. One dislocation takes the defect.", "method": "Plane-wave PAW DFT in our DFT code, at 0 K, with no vibrations or spin–orbit coupling. Every run has a cutoff of 330 eV (the middle of its fade, and below the program's default for many elements) and Gaussian smearing of 0.01 eV. r²SCAN relaxed the structures, at its own lattice. The values in HSE06 and a dielectric-dependent r²SCAN hybrid (15.3% exact exchange, which is 1/ε∞ in r²SCAN) are single points on those. Each supercell's energy follows our DFT code's search for lower electronic states, magnetic ones included. The reference is a perfect supercell of 576 atoms with the same length along the line. Forces are under 0.02 eV/Å, at the k-point (¼, ¼, ¼). Charged cells have Kumagai and Oba's correction, with r²SCAN's static permittivity (a mean of 9.8), and the two cells are aligned by the potential at the atoms farthest from the cores. A charge counts only where our own test finds its carriers bound to the defect, and not spread through the cell or along a core. A carrier that only a hybrid's own relaxation would trap is missed.", "search": "At the core the learned potential PET-MAD made 53 relaxations, from unlike sites and from random leaps. At each charge of the main search another learned potential relaxed 30 starts. DFT relaxed 13 structures: the lowest of those and some sites picked for their strain or bonding, and at other charges its own lowest and some with a bond opened. The perfect crystal was searched likewise, with 7 in DFT.", "known_errors": "This kind of calculation missed its small check against measurements. In Si, r²SCAN binds neutral O 44% and neutral B 90% more strongly than measured, and neutral Au 53% more weakly, though measurements average over sites. A weaker check of sites, mostly against images of nitride alloys, passed with 9 of 10: in eight cases in GaN, AlN and diamond (four from one experiment) r²SCAN puts the solute on the observed side of the core, as its size alone would, and in GaN it picks the dislocation that gathers more Al, but not the one that gathers more Mg. Binding energies in other hosts, and the charge levels, are unchecked. In 15 repeats, a cell with 1.8 times the atoms changed r²SCAN's binding by 0.025 eV (3%) on average, and by up to 0.08 eV (20%) for a charged dopant in GaAs. In 5, a longer line changed it by 0.016 eV (1%) on average. In 29 random cases, two searches from different seeds, one twice as wide and neither with exchanges of atoms, gave main values within 0.05 eV in 25. For a vacancy and an interstitial in SiC they differed by 0.6 and 0.7 eV (19 and 66%). In 6 cases the energy at some charge differed by over 0.1 eV, so the other charges and the levels are less sure. On 67 bindings in 14 semiconductors, r²SCAN in VASP differed by 0.024 eV (2%) on average, and at most by 0.18 eV (43%), for Cu in InP. That leaves out five in which VASP ended in another spin state, and those in which it gave no value. In 58 tests of r²SCAN, PBEsol and RPBE on small cells, these settings gave forces within 0.5% of those at 600 eV with the default cores.", "doubts": ["Some of these results are doubtful; see the notes after them."], "charge": {"at_the_core": -1, "in_the_perfect_crystal": -1}, "binding_energy_eV": {"r²SCAN": 1.89, "HSE06": 1.95, "dielectric-dependent r²SCAN hybrid": 1.97}, "by_charge": {"+2": {"r²SCAN at the core": "leaves holes in a band", "r²SCAN in the perfect crystal": "leaves holes in a band"}, "+1": {"r²SCAN at the core": "not calculated", "r²SCAN in the perfect crystal": "4 C at 2.12 Å, 3.0 μB"}, "0": {"r²SCAN at the core": "4 C at 2.19–2.29 Å, 2.0 μB", "r²SCAN in the perfect crystal": "4 C at 2.06–2.15 Å, 2.0 μB", "binding_eV": {"r²SCAN": 1.97, "HSE06": 2.06}}, "−1": {"r²SCAN at the core": "4 C at 2.15–2.33 Å, 1.0 μB", "r²SCAN in the perfect crystal": "4 C at 2.06–2.17 Å, 1.0 μB", "binding_eV": {"r²SCAN": 1.89, "HSE06": 1.95}}, "−2": {"r²SCAN at the core": "4 C at 2.14–2.32 Å, 0.0 μB", "r²SCAN in the perfect crystal": "4 C at 2.08 Å, 0.0 μB", "binding_eV": {"r²SCAN": 1.67, "HSE06": 1.71}}}, "charge_levels": {"about": "Transitions between the charges that count, in eV above the perfect crystal's valence edge, so with no shallow, hydrogen-like ones. HSE06 has only the charges that r²SCAN makes stable in or near its gap, at the core or in the crystal. The core's are given only within the window in which the clean core stays neutral, as judged by the clean array's bands and by opening a bond to trap two carriers.", "r²SCAN": {"crystal's_gap": 1.72, "in_the_perfect_crystal": {"+1/0": 0.21, "0/−1": 0.53, "−1/−2": 1.0}, "window": [0.34, 1.66], "at_the_core": {"0/−1": 0.61, "−1/−2": 1.22}, "binding_eV_with_the_Fermi_level_at_the_window's_ends": [1.97, 1.67]}, "HSE06": {"crystal's_gap": 2.23, "in_the_perfect_crystal": {"+1/0": 0.48, "0/−1": 0.8, "−1/−2": 1.29}, "window": [0.34, 2.18], "at_the_core": {"0/−1": 0.9, "−1/−2": 1.53}, "binding_eV_with_the_Fermi_level_at_the_window's_ends": [1.92, 1.71]}}, "by_place": {"about": "r²SCAN's binding at each unlike place that it relaxed, with the charge 0 there and in the perfect crystal. ", "columns": ["x from the core's middle (Å)", "y", "the clean site's volume (% over the crystal's)", "nearest atoms", "binding (eV)"], "rows": [[-1.6, 0.3, 14.5, "4 C at 2.19–2.29 Å", 1.97], [0.0, 2.5, 12.6, "4 C at 2.15–2.30 Å, with 0 μB, for 2 in the crystal", 1.61], [-1.0, -2.1, 13.5, "3 C at 1.98–2.04 Å, with 0 μB, for 2 in the crystal"], [-7.7, 4.9, 0.0, "4 C at 2.06–2.12 Å", 0.21, "between the dislocations"], [0.0, -4.4, -11.1, "4 C at 1.99–2.05 Å", -0.42]]}, "structures_in_r²SCAN": {"about": "Of the main states. Atoms are given in Å from the guest, with z along the line, and at the core y normal to {001}. The crystal's nearest neighbours are 1.89 Å apart. A Löwdin charge depends on its basis, and suits only a comparison of the two places.", "clean_core": {"period_ang": 3.08, "in_6.16_ang_of_line": {"rings_of_3_4_5_or_7_atoms": {"5": 4, "7": 4}, "atoms_without_their_four_usual_neighbours": {"Si bonded to 3 C and 1 Si": 4}}, "shortest_and_longest_bonds_ang": {"Si–C": [1.8, 2.18], "Si–Si": [2.3, 2.3]}, "least_and_greatest_bond_angle_deg": [97, 129]}, "at_the_core": {"ang_from_the_core's_middle": 1.7, "side": "level with its middle", "clean_site's_Voronoi_volume_percent_over_the_crystal's": 14.5, "clean_site's_neighbours": {"C": 4}, "electron's_potential_energy_at_the_clean_site_over_the_far_atoms'_eV": -0.41, "nearest_atoms": "4 C at 2.15–2.33 Å", "ang_off_its_site": 0.29, "host_atoms_that_moved_over_0.3_bonds": 0, "Lowdin_charge_e": 1.53, "moment_added_to_the_cell_muB": 1.0, "guest's_Hirshfeld_moment_muB": 0.05, "charge_correction_eV": 0.09, "atoms": ["Mg 0.00 0.00 0.00", "C -0.75 -1.14 1.66", "C -0.75 -1.14 -1.66", "C 1.97 1.06 0.00", "C -1.95 1.28 0.00", "Si 0.46 -2.47 -1.55", "Si 0.46 -2.47 1.55", "Si -0.37 -0.06 3.08", "Si -0.37 -0.06 -3.08", "Si 1.76 2.13 -1.53", "Si 1.76 2.13 1.53", "Si -1.62 2.29 1.55", "Si -1.62 2.29 -1.55"]}, "in_the_perfect_crystal": {"nearest_atoms": "4 C at 2.06–2.17 Å", "ang_off_its_site": 0.03, "host_atoms_that_moved_over_0.3_bonds": 0, "Lowdin_charge_e": 1.55, "moment_added_to_the_cell_muB": 1.0, "guest's_Hirshfeld_moment_muB": 0.06, "charge_correction_eV": 0.09, "atoms": ["Mg 0.00 0.00 0.00", "C -1.94 -0.71 -0.04", "C 0.03 2.06 -0.04", "C 1.01 -0.71 1.66", "C 1.03 -0.73 -1.77", "Si 0.04 -0.02 3.05", "Si -2.66 -0.03 1.49", "Si -0.86 2.52 1.49", "Si -2.67 -0.02 -1.55", "Si -0.87 2.53 -1.55", "Si -1.79 -2.52 -0.02", "Si 1.78 2.53 -0.02", "Si 2.69 -0.02 1.54", "Si 0.92 -2.53 1.54", "Si 0.00 0.00 -3.12", "Si 2.72 0.00 -1.56", "Si 0.91 -2.56 -1.56"]}}, "notes_on_the_results": {"doubts": ["So whatever happens over about 5 Å from a core may owe more to the cell than to a lone dislocation."]}, "run_times": ["r²SCAN relaxation of the host alone in the dipole's cell, with a search for lower electronic states, in our DFT code (560 atoms): 261 s on 16 vCPUs (AMD EPYC).", "a search of a defect's sites and shapes, with the learned potential PET-MAD, 2 runs (560 to 576 atoms): 223 to 291 s each on 16 vCPUs (AMD EPYC).", "r²SCAN relaxation of the defect in the dipole's cell, with a search for lower electronic states, in our DFT code, 13 runs (560 atoms): 18 to 162 s each on one H100.", "relaxations with a learned potential, and not DFT, 9 runs (560 to 576 atoms): 4 to 8 s each on one shared H100.", "HSE06 single point of the defect in the dipole's cell, with a search for lower electronic states, in our DFT code, 3 runs (560 atoms): 35 to 85 s each on one H100.", "HSE06 single point of the host alone in the dipole's cell, with a search for lower electronic states, in our DFT code (560 atoms): 32 s on one H100.", "r²SCAN relaxation of carriers that the clean core traps, in the dipole's cell, with a search for lower electronic states, in our DFT code, 2 runs (560 atoms): 277 to 365 s each on 16 vCPUs (AMD EPYC).", "dielectric-dependent r²SCAN hybrid single point of the defect in the dipole's cell, with a search for lower electronic states, in our DFT code (560 atoms): 39 s on one H100.", "dielectric-dependent r²SCAN hybrid single point of the host alone in the dipole's cell, with a search for lower electronic states, in our DFT code (560 atoms): 39 s on one H200.", "r²SCAN relaxation of the host alone in the perfect supercell, with a search for lower electronic states, in our DFT code (576 atoms): 245 s on 16 vCPUs (AMD EPYC).", "r²SCAN relaxation of the defect in the perfect supercell, with a search for lower electronic states, in our DFT code, 7 runs (576 atoms): 25 to 104 s each on one H100.", "HSE06 single point of the defect in the perfect supercell, with a search for lower electronic states, in our DFT code, 4 runs (576 atoms): 34 to 61 s each on one H100.", "HSE06 single point of the host alone in the perfect supercell, with a search for lower electronic states, in our DFT code (576 atoms): 29 s on one H200.", "dielectric-dependent r²SCAN hybrid single point of the defect in the perfect supercell, with a search for lower electronic states, in our DFT code (576 atoms): 47 s on one H100.", "dielectric-dependent r²SCAN hybrid single point of the host alone in the perfect supercell, with a search for lower electronic states, in our DFT code (576 atoms): 36 s on one H200."]}